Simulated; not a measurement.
{"formula": "Ba2Cu2AmNbO8", "space_group": "P4/mmm", "property": "band gap", "method": {"name": "HSE06, without phonons or spin–orbit coupling", "program": "our DFT code", "known_error": "We have no test on such magnets, and in our tests on four magnetic dioxides of actinides HSE06 missed the measured gap by 0.3 eV on average."}, "notes": ["Whether the gap is direct is judged in the zone of the magnetic cell, which is twice as large as the crystal's primitive cell and folds its bands.", "With americium this gap may depend on the code: in our one test, of its diiodide, VASP's was 0.4 eV narrower than our DFT code's.", "HSE06 with spin–orbit coupling isn't set up here for magnets.", "Spin–orbit coupling, which is left out, splits a partly filled f shell, and may change this gap markedly.", "The remaining notes are on the crystal's structure and ground state.", "Nearly all the compounds of Am from which the hull is built are copies of like elements' compounds, so a missing competing phase is likelier than usual.", "r²SCAN binds monovalent Cu in oxides too weakly against divalent Cu and the metal, by about 0.1 eV for each Cu atom in our test against measurement. So it makes Cu₂O unstable against CuO and Cu, though the real one is stable.", "A partly filled 5f shell has several states in r²SCAN, and a calculation can end in one that is up to 0.1 eV per atom above the lowest, with another gap and another ranking of the magnetic orders. In our tests against measurement, r²SCAN bound trivalent americium too weakly, by about 0.8 eV for each Am atom, and tetravalent by 0.4. So it can make americium divalent where it really isn't.", "The ground state's moments on americium are the spins alone, without the orbital moments that spin–orbit coupling brings. In trivalent americium, the usual kind, the orbital moment cancels the spin, so americium may really have no moment.", "r²SCAN puts the filled 5f levels of americium too high and the empty ones too low, which can close a gap.", "Without a U, r²SCAN can turn an insulating oxide or halide with moments into a metal.", "r²SCAN can give a metal moments that are too large, or that the real one lacks, and can choose the wrong order."], "structure": {"cell": {"a": 3.956, "c": 11.938}, "sites": [["Ba", "2g", 0, 0, 0.3038], ["Cu", "2h", 0.5, 0.5, 0.1353], ["Am", "1a", 0, 0, 0], ["Nb", "1d", 0.5, 0.5, 0.5], ["O", "2e", 0, 0.5, 0.5], ["O", "2h", 0.5, 0.5, 0.3356], ["O", "4i", 0, 0.5, 0.1231]], "relaxed_in": "r²SCAN", "starting_structure": "a guess, made by putting other elements into another crystal's structure, with its cell estimated from like compounds, by learned potentials and a fit to DFT's volumes"}, "values": {"band_gap_eV": 1.41, "gap_type": "indirect", "least_direct_gap_eV": 1.52, "band_gap_with_spin_orbit_eV": null}, "ground_state": {"method": "r²SCAN", "program": "our DFT code", "energy_above_hull_meV_per_atom": 11, "band_gap_eV": 0.0, "band_gap_with_spin_orbit_eV": 0.0, "magnetic_order": "antiferromagnetic"}, "notes_on_the_results": {"notes": ["The structure was relaxed as a metal's, since r²SCAN leaves it no gap.", "The remaining notes are on the crystal's structure and ground state.", "Spin–orbit coupling takes the ground state's density of states at the Fermi level from 0.14 to 0.23 per eV per atom."]}, "run_times": {"this_property": ["Our DFT code, HSE06 single point with band energies, 2 runs (28 atoms, 64 k-points, bands at 5 k-points, spin-polarised): 12 to 18 min each on 32 vCPUs (Intel Xeon).", "Our DFT code, PBEsol+U single point, 2 runs (28 atoms, 9 k-points, spin-polarised): 33 to 35 s each on 4 vCPUs (Intel Xeon).", "Our DFT code, PBEsol+U search for the lowest filling of the orbitals (28 atoms, 9 k-points, spin-polarised, light settings): 36 s on 4 vCPUs (Intel Xeon).", "Together these used 16 vCPU-hours."]}}